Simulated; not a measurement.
{"formula": "K2Co(H2P2O7)2·2H2O", "space_group": "P-1", "property": "magnetic ordering temperature, exchange couplings and magnons", "method": {"name": "r²SCAN+U (U = 2.3 eV on Co) fit to collinear orders' energies, with a classical Monte Carlo", "program": "The DFT code and UppASD 6.0.2", "known_error": "On oxides and fluorides with a U it was mostly too low, and came within a quarter of the measured ordering temperature for 7 of 9 in our first test but only 1 of 11 in a second, where it gave 0.1 to 2 times the measured one, and it was far too high for a ferromagnetic iodide."}, "notes": ["These values belong to the calculated collinear order, which may well not be the real one, and another order would have others.", "The couplings are from the energies of collinear orders, with the relaxed crystal held. 14 runs were made, in cells of up to 62 atoms. The k-meshes have 12 to 18 points.", "The model leaves out anisotropy, which can hold a collinear order against a small gain.", "The Curie–Weiss temperature is much rougher than an ordering temperature, and can have the wrong sign where couplings compete.", "A coupling's neighbours are the number of such pairs that an atom of its first site has, on average.", "With the same couplings, quantum spins S would have mean-field and Curie–Weiss temperatures (S + 1)/S times as large as these classical ones.", "With a U the couplings and magnons may still be too strong. Classical spins order too low, which can hide that in the temperature.", "The remaining notes are on the crystal's structure and ground state.", "In our tests on oxides, the gap in r²SCAN with a U missed measured ones by 0.5 eV on average, and was about as often too wide as too narrow.", "r²SCAN+U can choose the wrong magnetic order, or give one to a crystal that really has none."], "caution": "Some of these results are doubtful; see the notes after them.", "values": {"curie_temperature_K": null, "mean_field_temperature_K": null, "curie_weiss_temperature_K": -0.39, "model_keeps_the_order": false, "magnon_bandwidth_meV": null, "mean_spins_with_what_they_induce_μB": {"Co": 3.0}, "chief_couplings": [{"pair": "Co–Co", "distance_Å": 7.39, "neighbours": 2, "J_meV": -0.02}, {"pair": "Co–Co", "distance_Å": 7.56, "neighbours": 2, "J_meV": -0.03}, {"pair": "Co–Co", "distance_Å": 8.52, "neighbours": 2, "J_meV": 0.0}]}, "structure": {"cell": {"a": 6.84, "b": 7.387, "c": 7.556, "alpha": 80.02, "beta": 72.37, "gamma": 82.78}, "sites": [["K", "2i", 0.3881, 0.7586, 0.2001], ["Co", "1a", 0, 0, 0], ["H", "2i", 0.1272, 0.1761, 0.6424], ["H", "2i", 0.1124, 0.3143, 0.7838], ["H", "2i", 0.2501, 0.4513, 0.0308], ["H", "2i", 0.4477, 0.2267, 0.4277], ["P", "2i", 0.1786, 0.2226, 0.2558], ["P", "2i", 0.2499, 0.6863, 0.74], ["O", "2i", 0.0496, 0.2086, 0.7668], ["O", "2i", 0.063, 0.7345, 0.6469], ["O", "2i", 0.2075, 0.1024, 0.1071], ["O", "2i", 0.2424, 0.8215, 0.8694], ["O", "2i", 0.2411, 0.487, 0.8308], ["O", "2i", 0.2655, 0.1447, 0.4157], ["O", "2i", 0.2669, 0.4141, 0.1631], ["O", "2i", 0.4345, 0.7092, 0.5585]], "relaxed_in": "r²SCAN+U (U = 2.3 eV on Co)", "starting_structure": "a measured one from the Crystallography Open Database"}, "ground_state": {"method": "r²SCAN+U", "program": "dft", "energy_above_hull_meV_per_atom": 0, "magnetic_order": "ferromagnetic", "kind_of_order_is_decided_in_this_method": false}, "notes_on_the_results": {"notes": ["They are fitted to E = −Σ J e·e over pairs of unit vectors, so a positive J favours parallel spins. There are 4 couplings, out to 8.5 Å, which take in those of longer bonds. Of the couplings, 1 is too small to tell from none, and taken as none. The fit misses the energies by 0.00 meV per spin, where those energies span 0.10 meV per spin. One of the orders lies 0.10 meV per spin below the calculated order.", "All of one atom's couplings add up to: Co −0.10 meV.", "Cooled in UppASD, the model ends in another collinear order, 0.10 meV per spin below this order. In that state the Co–Co pairs at 7.39 Å that are parallel in this order have a mean cosine of −1.00, and the Co–Co pairs at 7.56 Å that are parallel in this order have a mean cosine of −1.00.", "In a classical Monte Carlo (UppASD) the cooled state orders at 0.21 K, against 0.39 K in mean field. Since that state isn't the collinear order that was calculated, neither of its temperatures is given as a value.", "The remaining notes are on the crystal's structure and ground state.", "The magnetic order is undecided, since the lowest states are too close to rank with confidence."]}, "run_times": {"this_property": ["r²SCAN+U single point, 14 runs (62 atoms, spin-polarised): from 17 s (12 k-points) to 34 s (18 k-points) on 16 vCPUs (AMD EPYC), summing to 5.7 min.", "UppASD, classical Heisenberg Monte Carlo temperature scan with the model's ground state (1 spin and 3 couplings per cell, supercells of some thousands of spins): 31 s on 16 vCPUs (Intel Xeon).", "Together these used 99 vCPU-minutes."]}}